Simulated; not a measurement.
{"formula": "Ti6PtGa", "space_group": "Pm-3", "property": "relaxed structure and formation energy", "method": {"name": "r²SCAN", "program": "dft", "known_error": "On alloys and other crystals with few anions or none in our tests, it missed measured formation enthalpies by 0.05 eV per atom and volumes by 1.5% on average. Its competing phases and elements may have used any of our builds. Put on one zero, their energies agreed within 0.13 meV per atom in nine of ten, but about one magnetic run in fifty ended in another state."}, "notes": ["A learned potential took the relaxation's first steps, and DFT finished it. No distortion of lower symmetry was looked for, except any that an order of spins or orbitals brings, so the crystal may be unstable against one.", "The values with spin–orbit coupling rest on a further run, with no atom moved and the spins started along c. All the others leave it out.", "The hull is built from a list of measured and predicted phases of these elements, in the same method. Most of those were relaxed by a learned potential and then loosely by DFT, which in a few left the potential's cell as it was.", "In our tests the cohesive energies of 22 transition metals missed by 0.4 eV per atom on average, and a compound carries its elements' errors in proportion.", "The states at the Fermi level are averaged over about 0.1 eV.", "The formation energy is relative to ω-Ti (lower in r²SCAN than its usual form), fcc Pt and α-Ga.", "Our list of phases has no other structure of this formula, so none was compared."], "caution": "Some of these results are doubtful; see the notes after them.", "structure": {"cell": {"a": 5.04}, "sites": [["Ti", "6f", 0.2451, 0, 0.5], ["Pt", "1a", 0, 0, 0], ["Ga", "1b", 0.5, 0.5, 0.5]], "relaxed_in": "r²SCAN", "before_relaxation": {"source": "a calculated one from the Open Quantum Materials Database", "space_group": "Pm-3", "cell": {"a": 5.036}, "sites": [["Ti", "6f", 0.2461, 0, 0.5], ["Pt", "1a", 0, 0, 0], ["Ga", "1b", 0.5, 0.5, 0.5]]}}, "values": {"formation_energy_eV_per_atom": -0.511, "energy_above_hull_meV_per_atom": 10, "cohesive_energy_eV_per_atom": 5.09, "band_gap_eV": 0.0, "states_at_fermi_level_per_eV_per_atom": 1.07, "unenhanced_sommerfeld_coefficient_mJ_per_K2_per_mol_of_atoms": 2.52, "density_g_per_cm3": 7.16, "volume_Å3_per_atom": 16.0, "magnetic_order": "ferromagnetic", "kind_of_order_is_decided_in_this_method": false, "net_moment_μB_per_formula_unit": 0.66, "formation_energy_with_spin_orbit_eV_per_atom": -0.515, "band_gap_with_spin_orbit_eV": 0.0, "states_at_fermi_level_with_spin_orbit_per_eV_per_atom": 1.07, "dimensions_of_bonding": 3, "is_polar": false, "nearest_neighbours_Å": {"Ti–Ti": 2.47, "Ti–Pt": 2.81, "Ti–Ga": 2.83}, "neighbours": {"Ti": "10 Ti (1 at 2.47, 1 at 2.57 and 8 at 3.09 Å), 2 Pt at 2.81 Å and 2 Ga at 2.83 Å", "Pt": "12 Ti at 2.81 Å [icosahedron]", "Ga": "12 Ti at 2.83 Å [icosahedron]"}, "lowest_mixture_of_other_formulas": [{"formula": "Ti3Ga", "space_group": "P6_3/mmc", "share_of_atoms": 0.5, "formation_energy_eV_per_atom": -0.346, "structure_is_from": "the Materials Project"}, {"formula": "Ti3Pt", "space_group": "Pm-3n", "share_of_atoms": 0.5, "formation_energy_eV_per_atom": -0.694, "structure_is_from": "the Materials Project"}], "energy_above_that_mixture_meV_per_atom": 10}, "notes_on_the_results": {"notes": ["The relaxed crystal is itself among the listed phases, one from OQMD.", "The magnetic order is undecided, since the lowest states are too close to rank with confidence. DFT often gives a metal weak moments that the real one lacks, so this one's may not be real."]}, "run_times": {"relaxation_and_ground_state": ["The learned potential PET-MAD, first guess at the structure, which DFT may not use (8 atoms): 13 s on 4 vCPUs (AMD EPYC).", "r²SCAN single point, 7 runs (8 atoms): from 6 s (432 k-points, light settings) to 33 s (432 k-points, spin-polarised, light settings) on 4 vCPUs (AMD EPYC), summing to 2.1 min.", "r²SCAN single point, 4 runs (spin-polarised): from 16 s (16 atoms, 6×6×6 k-mesh, light settings) to 53 s (16 atoms, 7×7×7 k-mesh) on 16 vCPUs (AMD EPYC), summing to 2.1 min.", "r²SCAN relaxation (8 atoms, 432 k-points, spin-polarised, 5 steps): 15 s on 16 vCPUs (AMD EPYC).", "r²SCAN single point with band energies (8 atoms, 686 k-points, bands at 100 k-points, spin-polarised): 10 s on 16 vCPUs (AMD EPYC).", "r²SCAN single point with density of states (8 atoms, 128 k-points, 1,024-point k-mesh for the density of states, spin-polarised): 20 s on 4 vCPUs (AMD EPYC).", "r²SCAN+SOC single point with density of states (8 atoms, 128 k-points, 1,024-point k-mesh for the density of states): 33 s on 16 vCPUs (AMD EPYC).", "Together these used 60 vCPU-minutes."]}}